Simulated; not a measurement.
{"formula": "CsSb(PO4)2", "space_group": "R-3", "property": "effective masses", "method": {"name": "r²SCAN without spin–orbit coupling or phonons, as the bare bands' conductivity masses, averaged over each edge's carriers at 300 K", "program": "The DFT code and BoltzTraP2 26.3.1", "known_error": "We have no test on bands as narrow as its holes', whose masses depend strongly on the functional, and whose real carriers often hop as small polarons, while in our tests the electrons' masses of 12 semiconductors were 8% off HSE06's."}, "notes": ["A carrier's mass is the harmonic mean over directions.", "The distance to the next band is the least at one k-point, among the states within 0.1 eV of the edge.", "Coordinates of k are in the reciprocal axes of the conventional cell.", "The remaining notes are on the crystal's structure and ground state.", "The gap in r²SCAN is typically 20 to 30% too narrow, by our tests."], "values": {"electron_mass_mₑ": 1.2, "electron_masses_by_direction_mₑ": {"in the ab plane": 0.98, "along c": 1.9}, "electron_density_of_states_mass_mₑ": 1.1, "effective_density_of_conduction_states_at_300_K_per_cm3": 2.9e+19, "conduction_bottom_at": "Γ", "distance_to_the_next_conduction_band_eV": 3.04, "hole_mass_mₑ": 3.8, "hole_masses_by_direction_mₑ": {"in the ab plane": 4.9, "along c": 2.6}, "hole_density_of_states_mass_mₑ": 7.1, "effective_density_of_valence_states_at_300_K_per_cm3": 4.8e+20, "valence_top_at": "zone-boundary point k = (0, 0, 1.5)", "distance_to_the_next_valence_band_eV": 0.0}, "structure": {"cell": {"a": 4.842, "c": 27.798}, "sites": [["Cs", "3a", 0, 0, 0], ["Sb", "3b", 0, 0, 0.5], ["P", "6c", 0, 0, 0.2291], ["O", "6c", 0, 0, 0.2823], ["O", "18f", 0.0173, 0.3859, 0.875]], "relaxed_in": "r²SCAN", "starting_structure": "a calculated one from the Alexandria database"}, "ground_state": {"method": "r²SCAN", "program": "dft", "energy_above_hull_meV_per_atom": 0, "magnetic_order": "none"}, "notes_on_the_results": {"notes": ["Two bands meet at the valence top, to within 5 meV."]}, "run_times": {"this_property": ["r²SCAN single point with band energies (12 atoms, 50 k-points, bands at 56 k-points): 13 s on 4 vCPUs (Intel Xeon).", "r²SCAN single point with band energies, 4 runs (12 atoms, 50 k-points): from 7 s (bands at 286 k-points) to 27 s (bands at 320 k-points) on 16 vCPUs, summing to 51 s.", "BoltzTraP2, band interpolation and Boltzmann transport (12 atoms, 5 bands, 509 irreducible k-points): 6 s on 4 vCPUs (AMD EPYC).", "Together these used 15 vCPU-minutes."]}}